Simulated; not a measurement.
{"formula": "BaSc4Si5O17", "space_group": "P2_1/m", "property": "relaxed structure and formation energy", "method": {"name": "r²SCAN", "program": "dft", "known_error": "On oxides and halides in our tests, it missed measured formation enthalpies by 0.07 eV per atom and volumes by 1% on average. Its competing phases and elements may have used any of our builds. Put on one zero, their energies agreed within 0.13 meV per atom in nine of ten, but about one magnetic run in fifty ended in another state."}, "notes": ["A learned potential took the relaxation's first steps, and DFT finished it. No distortion of lower symmetry was looked for, except any that an order of spins or orbitals brings, so the crystal may be unstable against one.", "The hull is built from a list of measured and predicted phases of these elements, in the same method. Most of those were relaxed by a learned potential and then loosely by DFT, which in a few left the potential's cell as it was.", "In our tests the cohesive energies of 22 transition metals missed by 0.4 eV per atom on average, and a compound carries its elements' errors in proportion.", "A label such as Sc1 counts that element's sites, in the structure's order.", "The formation energy is relative to bcc Ba, hcp Sc (ferromagnetic in r²SCAN, unlike the real metal; the moments lower that metal by about 40 meV per Sc atom), diamond Si and O₂ molecules.", "Our list of phases has no other structure of this formula, so none was compared.", "The gap in r²SCAN is typically 20 to 30% too narrow, by our tests."], "structure": {"cell": {"a": 5.311, "b": 19.442, "c": 6.601, "beta": 107.36}, "sites": [["Ba", "2e", 0.2332, 0.25, 0.3081], ["Sc", "4f", 0.3062, 0.0372, 0.6131], ["Sc", "4f", 0.3615, 0.6597, 0.0348], ["Si", "2e", 0.0568, 0.25, 0.7724], ["Si", "4f", 0.1976, 0.063, 0.0885], ["Si", "4f", 0.2343, 0.6319, 0.5065], ["O", "2a", 0, 0, 0], ["O", "2e", 0.3616, 0.25, 0.9154], ["O", "2e", 0.8431, 0.25, 0.9033], ["O", "4f", 0.0145, 0.1833, 0.616], ["O", "4f", 0.0251, 0.1303, 0.0968], ["O", "4f", 0.0898, 0.5596, 0.5221], ["O", "4f", 0.3743, 0.0746, 0.9253], ["O", "4f", 0.3768, 0.6687, 0.73], ["O", "4f", 0.386, 0.036, 0.3191], ["O", "4f", 0.4296, 0.6274, 0.3568]], "relaxed_in": "r²SCAN", "before_relaxation": {"source": "a guess, made by putting other elements into another crystal's structure, and relaxing or resizing it with learned potentials", "space_group": "P2_1/m", "cell": {"a": 5.314, "b": 19.469, "c": 6.604, "beta": 107.25}, "sites": [["Ba", "2e", 0.2328, 0.25, 0.3092], ["Sc", "4f", 0.3058, 0.0373, 0.612], ["Sc", "4f", 0.3608, 0.6595, 0.0353], ["Si", "2e", 0.0554, 0.25, 0.7738], ["Si", "4f", 0.1981, 0.0629, 0.0878], ["Si", "4f", 0.2362, 0.6321, 0.507], ["O", "2a", 0, 0, 0], ["O", "2e", 0.3611, 0.25, 0.9139], ["O", "2e", 0.8437, 0.25, 0.9068], ["O", "4f", 0.0102, 0.1836, 0.6164], ["O", "4f", 0.0252, 0.1301, 0.095], ["O", "4f", 0.0904, 0.5597, 0.5207], ["O", "4f", 0.3753, 0.0744, 0.9246], ["O", "4f", 0.3756, 0.6685, 0.7311], ["O", "4f", 0.3863, 0.0359, 0.3187], ["O", "4f", 0.4345, 0.6282, 0.3592]]}}, "values": {"formation_energy_eV_per_atom": -3.413, "energy_above_hull_meV_per_atom": 0, "cohesive_energy_eV_per_atom": 6.74, "band_gap_eV": 5.01, "gap_is_direct": false, "least_direct_gap_eV": 5.04, "density_g_per_cm3": 3.72, "volume_Å3_per_atom": 12.05, "magnetic_order": "none", "dimensions_of_bonding": 3, "is_polar": false, "nearest_neighbours_Å": {"Si–O": 1.6, "Sc–O": 2.05, "Ba–O": 2.68}, "neighbours": {"Ba": "10 O (8 at 2.68 to 2.93 and 2 at 3.38 Å) and 4 Si (1 at 3.38, 1 at 3.46 and 2 at 3.56 Å) [2 more O at 3.55 Å]", "Sc1 and Sc2": "6 O at 2.05 to 2.25 Å", "Si1, Si2 and Si3": "4 O at 1.60 to 1.66 Å [SiO₄ tetrahedron, angles 103 to 115°]", "O1": "2 Si at 1.60 Å (180° apart)", "O2 and O3": "1 Si at 1.61 to 1.62 Å, 2 Sc at 2.17 to 2.25 Å and 1 Ba at 2.85 to 2.87 Å", "O4": "2 Si at 1.63 and 1.66 Å (136° apart) and 1 Ba at 2.93 Å", "O5 and O8": "1 Si at 1.61 Å, 1 Sc at 2.05 to 2.06 Å (Si–O–Sc 136°) and 1 Ba at 2.68 to 2.77 Å", "O6, O7 and O9": "1 Si at 1.62 to 1.64 Å and 2 Sc at 2.07 to 2.19 Å", "O10": "1 Si at 1.63 Å, 2 Sc at 2.14 and 2.22 Å and 1 Ba at 3.38 Å"}, "shortest_distances_of_other_pairs_Å": {"Si–Si": 3.06, "Sc–Sc": 3.22, "Sc–Si": 3.29, "Ba–Sc": 3.73}, "lowest_mixture_of_other_formulas": [{"formula": "BaSc2Si3O10", "space_group": "P2_1/m", "share_of_atoms": 0.593, "formation_energy_eV_per_atom": -3.393, "structure_is_from": "the Materials Project"}, {"formula": "Sc2Si2O7", "space_group": "C2/m", "share_of_atoms": 0.407, "formation_energy_eV_per_atom": -3.441, "structure_is_from": "the Materials Project"}], "energy_above_that_mixture_meV_per_atom": -1}, "notes_on_the_results": {"notes": ["Through its 10 O, Ba shares edges with 4 Sc and 4 Si, and corners with 4 Sc and 4 Si. Through its 6 O, Sc1 shares edges with 3 Sc, and corners with 1 Ba and 6 Si. Through its 6 O, Sc2 shares edges with 2 Ba and 2 Sc, and corners with 1 Ba and 6 Si. Through its 4 O, Si1 shares edges with 2 Ba, and corners with 4 Sc and 2 Si (Si–O–Si 136°). Through its 4 O, Si2 shares corners with 1 Ba, 5 Sc and 1 Si (Si–O–Si 180°). Through its 4 O, Si3 shares an edge with 1 Ba, and corners with 1 Ba, 5 Sc and 1 Si (Si–O–Si 136°).", "The relaxed crystal is itself among the listed phases, one built by analogy with a form of SrSc₄Si₅O₁₇.", "No moments survive from a start with parallel spins.", "The band gap is indirect, from a point near k = (0.13, 0, 0.13) to the zone-boundary point k = (0.5, 0, −0.5). The least direct gap lies at the zone-boundary point k = (0.5, 0, −0.5). Here k is in the reciprocal axes of the conventional cell."]}, "run_times": {"relaxation_and_ground_state": ["The learned potential PET-MAD, first guess at the structure, which DFT may not use (54 atoms): 17 s on 4 vCPUs (AMD EPYC).", "r²SCAN single point, 2 runs (54 atoms): 25 s (60 k-points) and 28 s (20 k-points, spin-polarised) on 16 vCPUs (AMD EPYC).", "r²SCAN relaxation (54 atoms, 20 k-points, 5 steps): 22 s on 16 vCPUs (AMD EPYC).", "r²SCAN single point with band energies, 3 runs (54 atoms, 20 k-points): from 18 s (bands at 10 k-points) to 34 s (bands at 52 k-points) on 16 vCPUs (AMD EPYC), summing to 74 s.", "Together these used 41 vCPU-minutes."]}}